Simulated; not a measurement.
{"formula": "K2ThI6", "space_group": "P-31m", "property": "refractive index and optical absorption", "method": {"name": "r²SCAN+rVV10 by independent particles, moved to HSE06's gap, without excitons, local fields, phonons or spin–orbit coupling", "program": "dft", "known_error": "In our tests on 54 crystals with direct gaps over 1.2 eV, it missed the refractive index measured below the gap by 3% on average, while Abbe numbers were about a quarter too high, and absorption near the edge was often only half the measured."}, "notes": ["Local fields would lower the index and the absorption most for light polarised perpendicular to its layers. In our tests on four layered semiconductors, that index less the one within the layers was 0.2 to 0.6 too high, so a large birefringence may be half the real one, and a small one many times too small or of the wrong sign. If p, d or f levels of I form a band edge, spin–orbit coupling mixes them, which can brighten a weak or forbidden transition, though not one that parity forbids.", "The onsets rest on HSE06's gap, which is too narrow in such halides, and leave out excitons, which lower a real edge and so take back part of that error. In our tests on five, that gap lay from 1.5 eV under the measured edge of absorption to 0.3 above it.", "The remaining notes are on the crystal's structure and ground state.", "The gap of a halide in r²SCAN+rVV10 is typically 25 to 35% too narrow, by our tests.", "With spin–orbit coupling a gap in r²SCAN+rVV10 is usually too narrow, so it needn't be nearer the real one than the gap without."], "caution": "Some of these results are doubtful; see the notes after them.", "structure": {"cell": {"a": 8.413, "c": 7.035}, "sites": [["K", "2c", "1/3", "2/3", 0], ["Th", "1a", 0, 0, 0], ["I", "6k", 0.2974, 0, 0.2562]], "relaxed_in": "r²SCAN+rVV10", "starting_structure": "a calculated one, made by putting other elements into a structure from the Materials Project or the Crystallography Open Database and relaxing it with the learned potential PET-OMat"}, "values": {"refractive_index_at_long_wavelengths": 1.87, "electronic_permittivity": 3.5, "refractive_index_at_589_nm": 1.93, "refractive_index_at_589_nm_by_polarisation": {"across c": 1.93, "along c": 1.94}, "birefringence_at_long_wavelengths": 0.007, "birefringence_at_589_nm": 0.012, "abbe_number": 19, "onset_of_direct_absorption_at_1_per_μm_eV": 4.48, "onset_above_band_gap_eV": 0.22, "onset_of_direct_absorption_at_10_per_μm_eV": 4.54, "direct_absorption_at_589_nm_per_μm": 0, "efficiency_of_an_ideal_solar_cell_0.5_μm_thick_by_direct_absorption_percent": 0.0}, "ground_state": {"method": "r²SCAN+rVV10", "program": "dft", "energy_above_hull_meV_per_atom": 38, "magnetic_order": "none"}, "notes_on_the_results": {"notes": ["Every transition is moved up by 0.73 eV, which makes the least direct gap 4.34 eV, as in HSE06. The band gap in HSE06 is 4.26 eV, and without phonons nothing is absorbed between the two.", "The transition across r²SCAN+rVV10's least direct gap, at Γ, is forbidden or nearly so: its Kane energy 2|p|²/m is under 0.01 eV. The first transition at that point whose mean Kane energy is 1 eV or more lies 0.66 eV higher.", "The polarisations' onsets lie close together: their spread, from where one reaches 1 per μm to where all do, is 0.01 eV.", "Up to 11 eV, the mean ε₂, smoothed by 0.1 eV, has peaks of 4.9 at 5.3 eV, 5.3 at 8.4 eV and 4.4 at 9.6 eV.", "Spin–orbit coupling, which is left out, narrows the least direct gap by 0.28 eV, and may move the onsets by as much.", "The remaining notes are on the crystal's structure and ground state.", "The crystal lies 38 meV per atom above another structure of this formula, one from Alexandria in space group P2_1/c."]}, "run_times": {"this_property": ["HSE06 single point with band energies (9 atoms, 12 k-points, bands at 5 k-points): 30 s on 16 vCPUs (Intel Xeon).", "r²SCAN+rVV10 single point with independent-particle optics (9 atoms, 4×4×4 k-mesh, 149 bands, k·p interpolation between the k-points): 77 s on 4 vCPUs (Intel Xeon).", "r²SCAN+rVV10 single point with independent-particle optics (9 atoms, 4×4×4 k-mesh, 1 k-point for the optics, 44 empty bands): 44 s on 4 vCPUs (Intel Xeon).", "Together these used 16 vCPU-minutes."]}}